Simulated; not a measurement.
{"fragment": "SiHF3", "formula": "SiHF3", "face": "PtSi(011)", "about": "Part of a network of reactions for the thermal atomic layer deposition of PtSi on itself. The slab was cut from the crystal at rev-vdW-DF2's lattice (a = 5.657, b = 3.626, c = 5.967 Å), and is 8.2 Å thick, with its lowest 50% of atoms held and Si outermost. In rev-vdW-DF2 it had the lowest surface energy of 37 endings of 9 low-index faces that aren't polar, each in its smallest cell, at chemical potentials midway between those of the film's equilibria with its two neighbouring solids. In rev-vdW-DF2's tests of this slab with Cl, CO and an adatom, a finer k-mesh than the energies' moved an energy of adsorption by up to 0.02 eV (1.4%), and more held layers by 0.11 eV (9.7%), where the percentages are of those energies' mean size.", "method": "Plane-wave PAW DFT. rev-vdW-DF2 made the structures and vibrations, from starts that learned potentials proposed, and r²SCAN+rVV10, optB88-vdW and RPBE are single points on those structures. optB88-vdW is close kin to rev-vdW-DF2, so their agreement shows little, and RPBE has no dispersion, so it binds large fragments too weakly. A star marks what is adsorbed. Each fragment is alone in its cell on a clean face, where a film that grows is crowded and rough. Energies are electronic, with no zero-point energy unless they say so. The slab is Pt48Si48, with its lowest 48 atoms held, in a cell of 1.58 nm² by 25 Å, with a dipole correction. Its k-mesh is 2×2 shifted for structures and 2×2 shifted for energies, which are extrapolated from a Gaussian smearing of 0.2 eV. Each energy had a search for lower electronic states. rev-vdW-DF2's also tested for a magnet, and the other methods have spin only where it found one. Free molecules and solids were relaxed in rev-vdW-DF2 too, in cells and meshes of their own, and each method has one cutoff for them and the slab. Atoms count as bonded within 1.22 times the sum of their covalent radii plus 0.1 Å, and hollows of different stacking aren't told apart. Wavenumbers are with the slab held still, so by the reduced mass the stretch of a bond to one of its atoms is too low, by up to about half where that atom is much the lighter.", "search": "The learned potential PET-MAD relaxed 112 starts, which were made by bringing the free molecule down onto the face, so a form that lies behind a barrier isn't among them. It then tried 64 changes to the lowest. Another learned potential relaxed 144 more starts. DFT relaxed 5 of the proposed structures.", "known_errors": ["Against 9 binding energies of H, O and small molecules on Ru, Rh and Ir, derived from measurements, the mean absolute error was 0.33 eV (29% of the mean size) in rev-vdW-DF2, 0.49 (43%) in r²SCAN+rVV10, 0.33 (29%) in optB88-vdW and 0.29 (25%) in RPBE. In rev-vdW-DF2, all of them were too strong. RPBE's error is mostly that of NH₃ and two alkanes, which it binds too weakly or not at all. In rev-vdW-DF2, 7 differences between them of over 0.2 eV (0.61 on average) were 25% off, and 100% had the right sign. So rev-vdW-DF2 missed our pass mark (0.2 eV and 25%, with differences under 50% off and 85% right in sign). Trends between faces are barely tested. No measured case had a halogen, a precursor or a large ligand, or was on Mo or a compound.", "A random 75 early fragments were searched again, about three times as hard and from another seed. In rev-vdW-DF2 that found a state over 0.1 eV lower (3% of a mean formation energy) in 6 of them, by at most 0.8 eV. The larger ones among them had had about 50 to 65 starts on PET-MAD, where later ones have 112."], "adsorption_energy_eV": {"reaction": "SiHF3(g) → SiHF3*", "rev-vdW-DF2": -0.22, "r²SCAN+rVV10": -0.27, "optB88-vdW": -0.3, "RPBE": 0.1, "range": "0.40 eV, 180% of their mean size (0.08 eV without RPBE)", "signs": "differ, but only by RPBE's"}, "formation_energy_eV": {"reaction": "3 HF(g) + SiH4(g) → SiHF3* + 3 H2(g)", "rev-vdW-DF2": -4.13, "r²SCAN+rVV10": -4.42, "optB88-vdW": -4.36, "RPBE": -3.42, "range": "1.00 eV, 24% of their mean size (0.29 eV without RPBE)", "signs": "agree"}, "desorption": {"about": "Whole, by detailed balance with an ideal gas, assuming that every collision sticks with no barrier, on 15 sites a nm². It may react sooner. The adsorbate's atoms vibrate harmonically on a rigid slab, with imaginary modes and those under 50 cm⁻¹ raised to that, which understates the entropy of what is loosely bound.", "°C": [200, 300, 400], "rev-vdW-DF2_zero_point_change_on_adsorbing_eV": 0.02, "free_energy_of_adsorption_at_10_Pa_eV": {"rev-vdW-DF2": [0.88, 1.09, 1.3], "r²SCAN+rVV10": [0.83, 1.04, 1.25], "optB88-vdW": [0.8, 1.01, 1.22]}, "log10_rate_constant_per_s": {"rev-vdW-DF2": [13.3, 13.5, 13.6], "r²SCAN+rVV10": [12.8, 13.1, 13.2], "optB88-vdW": [12.5, 12.8, 13.0], "range": [0.8, 0.7, 0.6]}, "unbound_at_this_structure_or_too_weakly_bound_for_a_rate_in": ["RPBE"]}, "in_rev-vdW-DF2": {"bonded": "no bond to the slab", "bonds_to_the_slab_Å": "none, and the nearest contact is 3.40 Å", "own_bonds_Å": {"F1–Si2": 1.59, "Si2–H3": 1.47, "Si2–F4": 1.59, "Si2–F5": 1.58}, "bader_charge_e": -0.05, "bader_charges_e": {"F1": -0.86, "Si2": 3.15, "H3": -0.65, "F4": -0.85, "F5": -0.84}, "work_function_eV": {"clean": 5.07, "with_it": 5.21}, "largest_move_of_a_slab_atom_Å": 0.01, "wavenumbers_cm-1": "9 20 27 35 38 47 286 291 396 791 802 807 936 947 2287", "poses_and_their_eV_above_it_on_the_structures_mesh": [["no bond to the slab", 0.0], ["no bond to the slab", 0.02]], "structure_Å": "F1 0.00 0.00 2.51; Si2 -0.01 1.48 3.07; H3 0.93 2.34 2.33; F4 -1.49 2.04 2.97; F5 0.39 1.42 4.60"}, "run_times": ["a search for a fragment's poses with the learned potential PET-MAD (101 atoms): 485 s on 16 vCPUs (AMD EPYC).", "relaxations with a learned potential, and not DFT (101 atoms): 10 s on one shared H100.", "rev-vdW-DF2 relaxation of a slab, 6 runs (96 to 101 atoms): 43 to 371 s each on 16 vCPUs (AMD EPYC, Intel Xeon).", "rev-vdW-DF2 single point on a slab, with a search for lower electronic states, 3 runs (96 to 101 atoms): 25 to 518 s each on 16 vCPUs (AMD EPYC, Intel Xeon).", "r²SCAN+rVV10 single point on a slab, with a search for lower electronic states, 2 runs (96 to 101 atoms): 137 to 373 s each on 16 vCPUs (AMD EPYC, Intel Xeon).", "optB88-vdW single point on a slab, with a search for lower electronic states, 2 runs (96 to 101 atoms): 42 to 156 s each on 16 vCPUs (AMD EPYC, Intel Xeon).", "RPBE single point on a slab, with a search for lower electronic states, 2 runs (96 to 101 atoms): 25 to 30 s each on 16 vCPUs (AMD EPYC).", "rev-vdW-DF2 force constants of an adsorbate by finite differences in the DFT code (101 atoms): 518 s on 16 vCPUs (AMD EPYC)."]}